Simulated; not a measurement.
{"formula": "MgCrZn4", "space_group": "F-43m", "property": "Bader charges", "method": {"name": "r²SCAN, with Bader's analysis of the density", "program": "our DFT code", "known_error": "In our tests on over 100 crystals, our DFT code's and VASP's mean charges of an element differed by 0.01 e in the median, and by about 0.3 e at most, in perchlorates, where our DFT code's match a calculation with all the electrons."}, "notes": ["A Bader charge is not an oxidation state: in a salt it's usually smaller, and in an alloy it also counts how the atoms share the space.", "Our own script averages the atoms' charges, and gives any maximum of the density on a bond between two like atoms of a non-metal or metalloid to those atoms.", "Electrons between the atoms, as in an electride, count as an atom's unless the density has a maximum there.", "The remaining notes are on the crystal's structure and ground state.", "r²SCAN puts the magnetic metals Cr, Fe and Co too low in energy beside many of their compounds, so one that has been made can seem unstable, most of all where that element is among its competing phases.", "r²SCAN can give a metal moments that are too large, or that the real one lacks, and can choose the wrong order."], "values": {"mean_charges_e": {"Mg": 1.6, "Cr": 0.36, "Zn": -0.49}, "mean_basin_volumes_Å3": {"Mg": 6.1, "Cr": 16.5, "Zn": 17.1}}, "structure": {"cell": {"a": 7.144}, "sites": [["Mg", "4a", 0, 0, 0], ["Cr", "4c", 0.25, 0.25, 0.25], ["Zn", "16e", 0.6245, 0.6245, 0.6245]], "relaxed_in": "r²SCAN", "starting_structure": "a calculated one from the Alexandria database"}, "ground_state": {"method": "r²SCAN", "program": "our DFT code", "energy_above_hull_meV_per_atom": 37, "magnetic_order": "ferromagnetic"}, "run_times": {"this_property": ["Our DFT code, r²SCAN single point with Bader charges (6 atoms, 1,024 k-points, spin-polarised): 29 s on 4 vCPUs (Intel Xeon)."]}}